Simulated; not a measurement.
{"formula": "SrFeO2Cl", "space_group": "C2/m", "property": "band gap", "method": {"name": "HSE06, without phonons or spin–orbit coupling", "program": "dft", "known_error": "In our tests on 44 magnetic insulators of 3d metals, HSE06 missed the measured gap, mostly an edge of absorption, by 0.7 eV on average, and was usually too wide."}, "notes": ["Whether the gap is direct is judged in the zone of the magnetic cell, which is twice as large as the crystal's primitive cell and folds its bands.", "Excitations within a partly filled d shell can absorb light far below this gap.", "The remaining notes are on the crystal's structure and ground state.", "r²SCAN+U can choose the wrong magnetic order, or give one to a crystal that really has none."], "values": {"band_gap_eV": 3.66, "gap_type": "direct", "least_direct_gap_eV": 3.66, "sizes_of_the_largest_moments_within_atomic_spheres_μB": {"Fe": 3.86, "O": 0.12}}, "structure": {"cell": {"a": 10.057, "b": 3.934, "c": 9.341, "beta": 102.74}, "sites": [["Sr", "4i", 0.1053, 0, 0.2898], ["Fe", "4i", 0.3621, 0, 0.9981], ["O", "4i", 0.1828, 0, 0.0472], ["O", "4i", 0.4784, 0, 0.85], ["Cl", "4i", 0.1647, 0, 0.623]], "relaxed_in": "r²SCAN+U (U = 2.5 eV on Fe)", "starting_structure": "a calculated one, made by putting other elements into a structure from the Materials Project or the Crystallography Open Database and relaxing it with the learned potential PET-OMat"}, "ground_state": {"method": "r²SCAN+U", "program": "dft", "energy_above_hull_meV_per_atom": 19, "band_gap_eV": 2.66, "magnetic_order": "antiferromagnetic"}, "run_times": {"this_property": ["HSE06 single point with band energies (20 atoms, 24 k-points, bands at 4 k-points, spin-polarised): 27 s on 16 vCPUs (AMD EPYC)."]}}